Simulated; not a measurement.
{"formula": "FeTi6S12", "space_group": "C2/m", "property": "magnetic moments under pressure", "method": {"name": "r²SCAN, from cells of slightly less and more volume with the shape and atoms relaxed, at 0 K", "program": "dft", "known_error": "In our tests of r²SCAN on three strongly magnetic metals, the net moment's fall with pressure was within 12% of the measured one in two of them, but three times too small in YFe₂, and in 29 crystals whose d ln m/d ln V was 1 or more, another meta-GGA found no magnetic order in half, and typically differed by a factor of two in the rest."}, "notes": ["The remaining notes are on the crystal's structure and ground state.", "Without a U, r²SCAN can turn an insulating sulfide or selenide with moments into a metal, as r²SCAN did GaV₄S₈ in our tests, though most such metals had no gap in HSE06 either.", "r²SCAN can give a metal moments that are too large, or that the real one lacks, and can choose the wrong order."], "structure": {"cell": {"a": 12.972, "b": 10.263, "c": 5.939, "beta": 116.95}, "sites": [["Fe", "2a", 0, 0, 0], ["Ti", "4i", 0.2515, 0, 0.252], ["Ti", "8j", 0.2495, 0.3329, 0.2561], ["S", "4i", 0.1243, 0, 0.4584], ["S", "4i", 0.369, 0, 0.0323], ["S", "8j", 0.1259, 0.1684, 0.9607], ["S", "8j", 0.1279, 0.3336, 0.4621]], "relaxed_in": "r²SCAN", "starting_structure": "a guess, made by putting other elements into another crystal's structure, and relaxing or resizing it with learned potentials"}, "values": {"log_moment_slope_with_log_volume": 1.13, "hydrostatic_bulk_modulus_GPa": 49.5}, "ground_state": {"method": "r²SCAN", "program": "dft", "energy_above_hull_meV_per_atom": 0, "magnetic_order": "ferromagnetic"}, "notes_on_the_results": {"notes": ["With 2% less and more volume (steps of 0.02 in ln V), and the shape and atoms relaxed, in the same magnetic order, the pressure changes by +1.05 and −0.93 GPa, which is a bulk modulus of 49.5 GPa. Each 1% of volume changes a by 0.51%, b by 0.20% and c by 0.21%, and the angles too.", "The integral of the spin density's size, which is 0.28 μB per atom, changes by −2.33% when squeezed and by +2.20% when stretched, so d ln m/d ln V is 1.13. The net moment changes by +0.043 and −0.046 μB per formula unit."]}, "run_times": {"this_property": ["r²SCAN relaxation in a fixed cell, 9 runs (19 atoms, 288 k-points, spin-polarised): from 30 s (1 step) to 4.2 min (4 steps) on 16 vCPUs, summing to 18 min."]}}